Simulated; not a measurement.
{"formula": "GdCl4", "space_group": "C2/m", "property": "relaxed structure and formation energy", "method": {"name": "r²SCAN+rVV10", "program": "dft", "known_error": "On layered crystals in our tests, it missed measured formation enthalpies by 0.08 eV per atom and volumes by 1.9% on average. Its competing phases and elements may have used any of our builds. Put on one zero, their energies agreed within 0.13 meV per atom in nine of ten, but about one magnetic run in fifty ended in another state."}, "notes": ["The hull is built from a list of measured and predicted phases of these elements, in the same method. Most of those were relaxed by a learned potential and then loosely by DFT, which in a few left the potential's cell as it was.", "A label such as Cl1 counts that element's sites, in the structure's order.", "The formation energy is relative to ferromagnetic hcp Gd and Cl₂ molecules.", "The gap of a halide in r²SCAN+rVV10 is typically 25 to 35% too narrow, by our tests.", "r²SCAN+rVV10 can choose the wrong magnetic order, or give one to a crystal that really has none."], "caution": "Some of these results are doubtful; see the notes after them.", "values": {"formation_energy_eV_per_atom": -2.112, "energy_above_hull_meV_per_atom": 81, "cohesive_energy_eV_per_atom": 4.02, "band_gap_eV": 3.19, "gap_is_direct": false, "least_direct_gap_eV": 3.2, "density_g_per_cm3": 3.24, "volume_Å3_per_atom": 30.64, "magnetic_order": "antiferromagnetic", "kind_of_order_is_decided_in_this_method": true, "net_moment_μB_per_formula_unit": 0.0, "dimensions_of_bonding": 2, "is_polar": false, "nearest_neighbours_Å": {"Cl–Cl": 2.01, "Gd–Cl": 2.67}, "neighbours": {"Gd": "6 Cl (2 at 2.67, 2 at 2.68 and 2 at 2.69 Å)", "Cl1": "2 Gd at 2.69 Å (104° apart)", "Cl2": "1 Cl at 2.01 Å", "Cl3": "2 Gd at 2.67 and 2.68 Å (101° apart)"}, "lowest_mixture_of_other_formulas": [{"formula": "GdCl3", "space_group": "P6_3/m", "share_of_atoms": 0.8, "formation_energy_eV_per_atom": -2.69, "structure_is_from": "the Materials Project"}, {"formula": "Cl2", "space_group": "Cmce", "share_of_atoms": 0.2, "formation_energy_eV_per_atom": -0.207, "structure_is_from": "the Materials Project"}], "energy_above_that_mixture_meV_per_atom": 81}, "structure": {"cell": {"a": 7.242, "b": 12.464, "c": 6.887, "beta": 99.69}, "sites": [["Gd", "4g", 0, 0.1697, 0], ["Cl", "4i", 0.0556, 0, 0.7748], ["Cl", "4i", 0.3911, 0, 0.5731], ["Cl", "8j", 0.1816, 0.2826, 0.7597]], "relaxed_in": "r²SCAN+rVV10", "before_relaxation": {"source": "a calculated one from the Open Quantum Materials Database", "space_group": "C2/m", "cell": {"a": 7.117, "b": 12.138, "c": 8.608, "beta": 95.09}, "sites": [["Gd", "4g", 0, 0.1691, 0], ["Cl", "4i", 0.0961, 0, 0.8222], ["Cl", "4i", 0.3866, 0, 0.561], ["Cl", "8j", 0.1736, 0.31, 0.8227]]}}, "notes_on_the_results": {"notes": ["DFT reaches this structure both by itself and after a learned potential has taken the relaxation's first steps. No distortion of lower symmetry was looked for, except any that an order of spins or orbitals brings, so the crystal may be unstable against one.", "The crystal's relaxation moved far from the starting structure.", "Through its 6 Cl, Gd shares edges with 3 Gd.", "The strongest bonds, judged by their lengths, form layers and separate Cl₂ groups, and the shortest contact between those is Cl–Cl at 2.99 Å.", "Another structure of this formula, one from OQMD in space group C2/m too, lies 4 meV per atom above the crystal, which counts as a tie, and its volume is about 12% larger.", "The band gap is indirect, from the zone-boundary point k = (0, 0, 0.5) to the zone-boundary point k = (0, 1, 0). The least direct gap lies at the zone-boundary point k = (0, 0, 0.5). Here k is in the reciprocal axes of the conventional cell."]}, "run_times": {"relaxation_and_ground_state": ["The learned potential PET-OMat, first guess at the structure, which DFT may not use (10 atoms): 12 s on 4 vCPUs (Intel Xeon).", "r²SCAN+rVV10 single point, 15 runs (spin-polarised): from 8 s (10 atoms, 3×3×3 k-mesh, light settings) to 20 s (20 atoms, 12 k-points, light settings) on 4 vCPUs (AMD EPYC), summing to 3.4 min.", "r²SCAN+rVV10 single point, 10 runs (spin-polarised, light settings): from 6 s (20 atoms, 12 k-points) to 9 s (10 atoms, 48 k-points) on 16 vCPUs (AMD EPYC), summing to 74 s.", "r²SCAN+rVV10 relaxation, 9 runs (10 atoms, spin-polarised): from 6 s (18 k-points, 2 steps) to 26 s (30 k-points, 12 steps) on 16 vCPUs (AMD EPYC), summing to 2.3 min.", "r²SCAN+rVV10 single point with band energies, 2 runs (10 atoms, 128 k-points, spin-polarised): 19 s (bands at 83 k-points) and 24 s (bands at 50 k-points) on 16 vCPUs (AMD EPYC).", "Together these used 82 vCPU-minutes."]}}